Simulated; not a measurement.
{"formula": "NaSr3MoO6", "space_group": "C2/c", "property": "refractive index and optical absorption", "method": {"name": "r²SCAN+U by independent particles, moved to HSE06's gap, without excitons, local fields, phonons or spin–orbit coupling", "program": "dft", "known_error": "We have no test on magnets, and in our tests on 54 other crystals with direct gaps over 1.2 eV, it missed the refractive index measured below the gap by 3% on average."}, "notes": ["In a magnet one shift for all transitions is crude, and those within an ion's own shell, which colour many such crystals, are missing.", "The onsets share the error of HSE06's gap. In our one test on a magnet of a 4d or 5d metal HSE06's gap was about 2 eV wider than the measured one, and in 44 magnetic insulators of 3d metals it missed by 0.7 eV on average.", "Coordinates of k are in the reciprocal axes of the conventional cell.", "The remaining notes are on the crystal's structure and ground state.", "The gap in r²SCAN+U may be too narrow, but a U on Mo or W can also open a gap in a crystal that is really a metal.", "r²SCAN+U can choose the wrong magnetic order, or give one to a crystal that really has none.", "A U can give moments to a compound with one d electron that really has none, as it does the metal SrVO₃, and VO₂, whose ions really pair.", "With a U, an order of the d orbitals can distort a crystal far more than it really does."], "caution": "Some of these results are doubtful; see the notes after them.", "values": {"refractive_index_at_long_wavelengths": 2.06, "electronic_permittivity": 4.24, "refractive_index_at_589_nm": 1.88, "refractive_index_at_589_nm_by_polarisation": {"at 45° from c": 1.71, "along b": 1.9, "at 44° from a": 2.03}, "birefringence_at_long_wavelengths": 0.029, "birefringence_at_589_nm": 0.319, "abbe_number": null, "onset_of_direct_absorption_at_1_per_μm_eV": 1.78, "onset_above_band_gap_eV": 0.36, "onset_of_direct_absorption_at_10_per_μm_eV": 3.84, "direct_absorption_at_589_nm_per_μm": 4.2, "efficiency_of_an_ideal_solar_cell_0.5_μm_thick_by_direct_absorption_percent": 11.7}, "structure": {"cell": {"a": 9.427, "b": 9.78, "c": 6.838, "beta": 91.17}, "sites": [["Na", "4e", 0, 0.7482, 0.25], ["Sr", "4e", 0, 0.3982, 0.25], ["Sr", "8f", 0.1824, 0.0746, 0.3974], ["Mo", "4c", 0.25, 0.25, 0], ["O", "8f", 0.0781, 0.1496, 0.0556], ["O", "8f", 0.1374, 0.4168, 0.9237], ["O", "8f", 0.2393, 0.1851, 0.7188]], "relaxed_in": "r²SCAN+U (U = 2.7 eV on Mo)", "starting_structure": "a guess, made by putting other elements into another crystal's structure, and relaxing or resizing it with learned potentials"}, "ground_state": {"method": "r²SCAN+U", "program": "dft", "energy_above_hull_meV_per_atom": 0, "magnetic_order": "ferromagnetic"}, "notes_on_the_results": {"notes": ["Every transition is moved up by 0.42 eV, which makes the least direct gap 1.45 eV, as in HSE06. The band gap in HSE06 is 1.42 eV, and without phonons nothing is absorbed between the two.", "The transition across r²SCAN+U's least direct gap, at the zone-boundary point k = (0, 1, 0), is forbidden or nearly so: its Kane energy 2|p|²/m is under 0.01 eV. The first transition at that point whose mean Kane energy is 1 eV or more lies 2.62 eV higher.", "Direct absorption that is under 1 per μm, but can still matter in a thick piece, begins at the least direct gap of 1.45 eV.", "The polarisations' onsets lie close together: their spread, from where one reaches 1 per μm to where all do, is 0.02 eV.", "Up to 8 eV, the mean ε₂, smoothed by 0.1 eV, has peaks of 1.1 at 2.0 eV and 3.7 at 4.7 eV.", "Light of 589 nm lies above the direct gap, so the index there is the real part of a complex one, which we haven't tested and which can change fast with the wavelength. The mean index doesn't rise from 656 nm to 486, where it is 2.32 and 2.10, so it has no Abbe number.", "Sunlight (AM1.5G) offers 32.2 mA/cm² above the band gap of 1.42 eV, of which a film 500 nm thick on a mirror, with no reflection at its front, absorbs 11.6. With only the radiative loss of a perfect absorber with that gap, a film's efficiency would be 11.7%.", "HSE06 can hold up moments and open a false gap in a compound of a 4d or 5d metal that is really a metal, as many ruthenates and molybdates are.", "The remaining notes are on the crystal's structure and ground state.", "The crystal's relaxation began in space group R-3c with 22 atoms in the primitive cell, and didn't keep that symmetry."]}, "run_times": {"this_property": ["HSE06 single point with band energies, 2 runs (22 atoms, 3×3×3 k-mesh, bands at 7 k-points, spin-polarised): 68 s to 1.8 min each on 16 vCPUs (Intel Xeon).", "PBEsol+U single point, 2 runs (22 atoms, 12 k-points, spin-polarised): 13 s each on 4 vCPUs (Intel Xeon).", "PBEsol+U search for the lowest filling of the orbitals (22 atoms, 12 k-points, spin-polarised, light settings): 3.6 min on 4 vCPUs (Intel Xeon).", "r²SCAN+U single point with independent-particle optics (22 atoms, 128 k-points, 198 bands, k·p interpolation between the k-points, spin-polarised): 91 s on 16 vCPUs (Intel Xeon).", "r²SCAN+U single point with independent-particle optics (22 atoms, 128 k-points, 1 k-point for the optics, 69 empty bands, spin-polarised): 87 s on 16 vCPUs (Intel Xeon).", "Together these used 1.8 vCPU-hours."]}}